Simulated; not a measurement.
{"formula": "FePd2Te2", "space_group": "Ibam", "property": "orbital make-up of the electronic states", "method": {"name": "r²SCAN, with Löwdin's projections of the states", "program": "our DFT code", "known_error": "In our tests on 61 crystals, our DFT code and VASP agreed within 0.05 eV on a centre and 1 point on a share nine times in ten, but another choice of orbitals often changes a share by 10 to 60% of itself, and typically moves a centre by 0.1 eV, or by 0.3 for an early metal's d and 0.7 for a metal's p."}, "notes": ["Our DFT code projects the states on free atoms' orbitals, made orthogonal by Löwdin's method, and our own script averages over energy, so counts and shares are approximate.", "A shell's centre is the mean energy of the middle 80% of its filled states, over all its element's atoms, and its marks are the means around their 10% and 90% points. Its count includes its share of the bonds, so a formally empty shell has one too.", "Energies are from the Fermi level, and states are counted down to −12 eV, or −17 for Te 5s and Te 5p. A shell may have gaps between its marks, so its centre is a mean and needn't be a level. Weight in a distant band can pull a mark far out, and the centre too.", "Densities of states are of both spins, and are converged to about 5%, except beside narrow peaks and in dips. Those at the Fermi level are averaged over about 0.1 eV, so beside a steep edge they take in its tail.", "The rest of the states lies in shells that aren't named, such as most elements' outer s, or in no orbital, as between the atoms. Most metals' empty p shells aren't projected on, so their neighbours' counts and shares take in part of that weight.", "These states are calculated without spin–orbit coupling, which would split Te 5p.", "The remaining notes are on the crystal's structure and ground state.", "r²SCAN can give a metal moments that are too large, or that the real one lacks, and can choose the wrong order.", "r²SCAN puts the magnetic metals Cr, Fe and Co too low in energy beside many of their compounds, so this crystal's energy above the hull may be too high."], "caution": "The crystal's structure or ground state is in some doubt; see the notes after the results.", "values": {"filled_shells": {"Fe 3d": {"electrons_per_atom": 6.6, "centre_eV": -3.23, "lower_mark_eV": -5.1, "upper_mark_eV": -1.0}, "Pd 4d": {"electrons_per_atom": 9.3, "centre_eV": -2.94, "lower_mark_eV": -4.9, "upper_mark_eV": -1.3}, "Te 5s": {"electrons_per_atom": 1.8, "centre_eV": -11.84, "lower_mark_eV": -12.7, "upper_mark_eV": -6.3}, "Te 5p": {"electrons_per_atom": 4.2, "centre_eV": -3.62, "lower_mark_eV": -5.8, "upper_mark_eV": -0.8}}, "states_at_the_fermi_level_per_eV_per_atom": 0.43, "mean_states_per_eV_per_atom_in_ranges_from_the_fermi_level": {"−1.5 to 0 eV": 0.75, "−0.3 to 0 eV": 0.43, "0 to 0.3 eV": 0.5, "0 to 1.5 eV": 0.56}, "shares_at_the_fermi_level_percent": {"Te 5p": 34, "Fe 3d": 31, "Pd 4d": 28, "Te 5s": 1, "the rest": 7}, "states_at_the_fermi_level_per_eV_per_atom_of_its_element": {"Fe 3d": 0.65, "Pd 4d": 0.29, "Te 5s": 0.009, "Te 5p": 0.36}}, "structure": {"cell": {"a": 6.198, "b": 14.793, "c": 4.801}, "sites": [["Fe", "4a", 0, 0, 0.25], ["Pd", "8j", 0.1367, 0.4249, 0], ["Te", "8j", 0.2288, 0.1344, 0]], "relaxed_in": "r²SCAN", "starting_structure": "a calculated one from the Open Quantum Materials Database"}, "ground_state": {"method": "r²SCAN", "program": "our DFT code", "energy_above_hull_meV_per_atom": 75, "magnetic_order": "ferromagnetic"}, "notes_on_the_results": {"notes": ["Within 1.5 eV of the Fermi level the density of states, per eV and atom and averaged over about 0.1 eV, is highest (1.29) at the lower end of that range. Within 1.5 eV of the Fermi level it is lowest (0.33) at +1.40 eV.", "The remaining notes are on the crystal's structure and ground state.", "The crystal's relaxation moved far from the starting structure."]}, "run_times": {"this_property": ["Our DFT code, r²SCAN single point with density of states (10 atoms, 8×8×8 k-mesh, 15×15×15 k-mesh for the density of states, spin-polarised): 2.5 min on 16 vCPUs (AMD EPYC)."]}}